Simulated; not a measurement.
{"formula": "Pt2InBi", "space_group": "P-6m2", "property": "plasma frequency and Fermi velocity", "method": {"name": "r²SCAN", "program": "The DFT code and BoltzTraP2 26.3.1", "known_error": "In our tests on 28 metals, its plasma frequencies missed the measured ones by 13% in the median and were mostly too high, most of all in the magnets Fe and FeSn, at 1.7 and 2.6 times the measured."}, "notes": ["BoltzTraP2 interpolated the bands from 210 irreducible k-points. The sums over the Fermi surface are at 300 K, without spin–orbit coupling. The plasma frequency is Drude's, unscreened. All electrons are taken to have one mean free path λ, which isn't calculated. Correlations that make electrons heavier are left out."], "structure": {"cell": {"a": 4.247, "c": 5.517}, "sites": [["Pt", "2g", 0, 0, 0.2444], ["In", "1c", "1/3", "2/3", 0], ["Bi", "1f", "2/3", "1/3", 0.5]], "relaxed_in": "r²SCAN", "starting_structure": "a calculated one, made by putting other elements into a structure from the Materials Project or the Crystallography Open Database and relaxing it with the learned potential PET-OMat"}, "values": {"plasma_frequency_eV": 6.24, "rms_fermi_velocity_1e5_m_per_s": 9.05, "resistivity_times_mean_free_path_1e-16_ohm_m2": 12.0, "lowest_plasma_frequency_eV": 4.53, "highest_plasma_frequency_eV": 6.94, "resistivity_times_mean_free_path_along_best_axis_1e-16_ohm_m2": 9.94, "resistivity_times_mean_free_path_along_worst_axis_1e-16_ohm_m2": 20.5}, "ground_state": {"method": "r²SCAN", "program": "dft", "energy_above_hull_meV_per_atom": 10, "magnetic_order": "none"}, "notes_on_the_results": {"notes": ["The plasma frequency is 6.94 eV in the ab plane and 4.53 along c, with a root mean square of 6.24. On their own k-mesh, these sums have 0.39 states per eV and atom at the Fermi level.", "The resistivity times λ is 9.94 × 10⁻¹⁶ Ω m² in the ab plane and 20.5 along c, with a harmonic mean of 12.0."]}, "run_times": {"this_property": ["r²SCAN single point with band energies, 3 runs (4 atoms, 567 k-points): from 10 s (bands at 80 k-points) to 16 s (bands at 320 k-points) on 4 vCPUs (AMD EPYC), summing to 39 s.", "BoltzTraP2, band interpolation and Boltzmann transport, 2 runs (4 atoms, 4 bands): 12 s (210 irreducible k-points) and 13 s (80 irreducible k-points) on 4 vCPUs (AMD EPYC).", "Together these used 4.3 vCPU-minutes."]}}